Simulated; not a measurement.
{"formula": "C24H26N2O2Si2", "space_group": "P-1", "property": "band gap", "method": {"name": "HSE06, without phonons or spin–orbit coupling, but for the values that name the coupling", "program": "dft", "known_error": ""}, "notes": ["Coordinates of k are in the reciprocal axes of the conventional cell."], "values": {"band_gap_eV": 3.15, "gap_type": "indirect", "valence_top_at": "zone-boundary point k = (0, 0, 0.5)", "conduction_bottom_at": "zone-boundary point k = (0.5, 0, 0)", "least_direct_gap_eV": 3.36, "least_direct_gap_at": "zone-boundary point k = (0, 0, 0.5)", "band_gap_with_spin_orbit_eV": 3.15}, "structure": {"cell": {"a": 6.102, "b": 9.173, "c": 11.149, "alpha": 73.53, "beta": 72.64, "gamma": 84.26}, "sites": [["N", "2i", 0.1993, -0.0073, 0.3633], ["H", "2i", 0.0733, 0.2241, 0.5248], ["H", "2i", 0.09, 0.5517, 0.8633], ["H", "2i", 0.1688, 0.5043, 0.7128], ["H", "2i", 0.1839, 0.0236, 0.8418], ["H", "2i", 0.2065, 0.7884, 0.6114], ["H", "2i", 0.2404, 0.1755, 0.6989], ["H", "2i", 0.2692, 0.6969, 0.1734], ["H", "2i", 0.291, 0.8548, 0.0358], ["H", "2i", 0.3276, 0.6684, 0.0162], ["H", "2i", 0.3199, 0.6814, 0.3959], ["H", "2i", 0.3966, 0.4056, 0.4194], ["H", "2i", 0.3694, 0.4793, 0.8043], ["H", "2i", 0.4315, 0.1349, 0.7974], ["Si", "2i", 0.0846, 0.2727, 0.8925], ["C", "2i", 0.0427, 0.3452, 0.5128], ["C", "2i", 0.1464, 0.2112, 0.0522], ["C", "2i", 0.18, 0.6017, 0.4415], ["C", "2i", 0.1884, 0.4707, 0.8115], ["C", "2i", 0.2304, 0.7382, 0.0797], ["C", "2i", 0.2228, 0.4469, 0.4543], ["C", "2i", 0.2042, 0.1643, 0.1521], ["C", "2i", 0.251, 0.1385, 0.7992], ["C", "2i", 0.2787, 0.108, 0.264], ["C", "2i", 0.3311, 0.8776, 0.5635], ["C", "2i", 0.3364, 0.9817, 0.444], ["C", "2i", 0.4996, 0.9019, 0.6144], ["O", "2i", 0.4618, 0.1792, 0.2704]], "relaxed_in": "r²SCAN+rVV10", "starting_structure": "a measured one from the Crystallography Open Database"}, "ground_state": {"method": "r²SCAN+rVV10", "program": "dft", "energy_above_hull_meV_per_atom": 318, "band_gap_eV": 2.52, "magnetic_order": "none"}, "notes_on_the_results": {"notes": ["Spin–orbit coupling doesn't change the gap in r²SCAN on this structure, and so is taken not to change HSE06's.", "The remaining notes are on the crystal's structure and ground state.", "Its volume ends 6% smaller than in the measured structure from which it began. The calculation leaves out thermal and zero-point expansion."]}, "run_times": {"this_property": ["HSE06 single point with band energies (56 atoms, 20 k-points, bands at 7 k-points): 29 s on 32 vCPUs (AMD EPYC).", "r²SCAN single point, 2 runs (56 atoms): 7 s (16 k-points) and 24 s (72 k-points) on 16 vCPUs.", "r²SCAN single point with band energies, 3 runs (56 atoms, 16 k-points): from 8 s (bands at 29 k-points) to 36 s (bands at 86 k-points) on 16 vCPUs, summing to 58 s.", "r²SCAN+SOC single point with band energies (56 atoms, 16 k-points, with a search for the band edges over many further k-points): 21 s on 16 vCPUs (AMD EPYC).", "Together these used 45 vCPU-minutes.", "Of these, the runs added for a study of the band edges with spin–orbit coupling (methods run: r²SCAN, r²SCAN+SOC) used 29 vCPU-minutes.", "A calculation may also rest on runs that weren't added for it."]}}